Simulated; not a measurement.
{"formula": "WFeB2", "space_group": "Amm2", "property": "magnetic moments under pressure", "method": {"name": "r²SCAN, from cells of slightly less and more volume with the shape and atoms relaxed, at 0 K", "program": "dft", "known_error": "In our tests of r²SCAN on three strongly magnetic metals, the net moment's fall with pressure was within 12% of the measured one in two of them, but three times too small in YFe₂, and in 29 crystals whose d ln m/d ln V was 1 or more, another meta-GGA found no magnetic order in half, and typically differed by a factor of two in the rest."}, "notes": ["The values leave out spin–orbit coupling.", "The remaining notes are on the crystal's structure and ground state.", "r²SCAN puts the magnetic metals Cr, Fe and Co too low in energy beside many of their compounds, so one that has been made can seem unstable, most of all where that element is among its competing phases.", "r²SCAN can give a metal moments that are too large, or that the real one lacks, and can choose the wrong order."], "caution": "The crystal's structure or ground state is in some doubt; see the notes after the results.", "values": {"log_moment_slope_with_log_volume": 2.24, "hydrostatic_bulk_modulus_GPa": 278}, "structure": {"cell": {"a": 3.023, "b": 3.099, "c": 8.01}, "sites": [["W", "2a", 0, 0, 0], ["Fe", "2b", 0.5, 0, 0.2874], ["B", "2a", 0, 0, 0.715], ["B", "2b", 0.5, 0, 0.5864]], "relaxed_in": "r²SCAN", "starting_structure": "a calculated one from the Alexandria database"}, "ground_state": {"method": "r²SCAN", "program": "dft", "energy_above_hull_meV_per_atom": 59, "magnetic_order": "ferromagnetic", "kind_of_order_is_decided_in_this_method": false}, "notes_on_the_results": {"notes": ["With 2% less and more volume (steps of 0.02 in ln V), and the shape and atoms relaxed, in the same magnetic order, the pressure changes by +5.81 and −5.31 GPa, which is a bulk modulus of 278 GPa. Each 1% of volume changes a by 0.38%, b by 0.45% and c by 0.17%.", "The integral of the spin density's size, which is 0.65 μB per atom, changes by −4.53% when squeezed and by +4.44% when stretched, so d ln m/d ln V is 2.24. The net moment changes by −0.095 and +0.090 μB per formula unit.", "The remaining notes are on the crystal's structure and ground state.", "The magnetic order is undecided, since the lowest states are too close to rank with confidence."]}, "run_times": {"this_property": ["r²SCAN relaxation in a fixed cell, 6 runs (4 atoms, 5,400 k-points, spin-polarised): from 22 s (1 step) to 61 s (4 steps) on 16 vCPUs (Intel Xeon), summing to 3.7 min."]}}